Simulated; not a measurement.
{"material": "amorphous Al₀.₈Y₀.₂O₁.₂₉N₀.₁₄ on 4H-SiC", "family": "amorphous insulators on GaN and silicon carbide", "design": {"channel": "4H-SiC", "host": "Al", "guest": "Y", "share": 0.2, "nitrogen": 0.1}, "what": "one cell of amorphous Al₀.₈Y₀.₂O₁.₂₉N₀.₁₄", "formula": "Al39Y10N7O63", "method": "Quenched from the melt with the learned potential PET-MAD, which also gave the vibrations, and relaxed with its cell in r²SCAN (our DFT code). The gap with vibrations is from one snapshot, so its difference from the gap at rest is noisy. A gap is at Γ. It passes over one filled level for every 20 anions, and up to as many empty ones that are spread over fewer than ten atoms. Our DFT code is version 0.2.0, and VASP is version 6.6.1, in our patched build r10. PET-MAD gives forces in two ways, as the gradient of its energy and by a quicker direct prediction, which needn't agree with it. This cell was quenched with the gradient, and the glasses in the method's own check against measurements with the direct forces. The optical permittivity is from r²SCAN in VASP.", "check_against_measurements": {"summary": "Barriers for holes were compared with 18 photoemission values from three groups, mostly of simple oxides on GaN. A change of insulator within one group's values was 0.63 eV off, against 1.03 eV for predicting no change, but among the metal oxides alone it was hardly better than predicting no change. Barriers for electrons failed the same check (1.6 eV off, no better than no change), and oxynitrides, the interface's own dipole and the other properties are unchecked.", "properties": {"barrier for holes": {"bar": "missed, with an error in a change of 0.63 eV, where 0.5 was allowed and predicting no change gives 1.03", "least_change_taken_as_resolved": "0.65 eV"}}, "failed": {"barrier for electrons": "an error in a change of 1.63 eV, against a bar of 0.50 and 1.60 for predicting no change"}}, "known_limit": "Against 12 measured cases on GaN and SiC, ten of this method's conduction edges were within about 0.8 eV, as often high as low. MgO's was about 3 eV too low, and that of an oxide of Al and Ti 1.5 eV too high. So a change in the barrier for electrons between insulators was no better than predicting none.", "caveats": ["By our own rule, a cell is partly crystallised if its cations' strongest Bragg peak is over half a perfect crystal's. Glassy ones have 0.15 to 0.4 of it, and some lie between.", "The hybrid's gaps of these glasses can miss those of real films by about 2 eV either way. Silica's is 9.9 eV against a measured 8.9 (Afanas'ev and Stesmans, 2000), and MgO's barriers on GaN are 2.3 eV for holes and 0.1 for electrons, against a measured 1.2 and 2.8 (Supardan and colleagues, 2019)."], "quench_ps": 14.1, "partly_crystallised": false, "density_g_cm3": 3.409, "optical_permittivity_zz": 3.03, "gap_ev": {"r2scan": 4.194, "hse06": 5.143, "dielectric_dependent_pbe0": 6.596, "dielectric_dependent_pbe0_with_vibrations": 6.246}, "cations": {"Al": {"anions_around": 4.128, "median_bond_angstrom": 1.788}, "Y": {"anions_around": 7.0, "median_bond_angstrom": 2.371}}, "largest_force_left_ev_angstrom": 0.016, "structure_from_learned_potential": {"lattice_angstrom": [[11.424, 0.0, 0.0], [0.0, 11.424, 0.0], [0.0, 0.0, 11.424]], "sites_fractional": [["O", 0.1068, 0.3777, 0.7338], ["O", 0.0105, 0.0031, 0.2955], ["O", 0.1116, 0.5135, 0.292], ["O", 0.9498, 0.3544, 0.9362], ["Al", 0.5408, 0.7066, 0.2904], ["O", 0.8444, 0.6373, 0.6848], ["Al", 0.6136, 0.4533, 0.5644], ["O", 0.7794, 0.0024, 0.1707], ["Al", 0.607, 0.0767, 0.6724], ["N", 0.2749, 0.2134, 0.6548], ["O", 0.8503, 0.4939, 0.2993], ["O", 0.8344, 0.942, 0.7044], ["Al", 0.6551, 0.283, 0.7679], ["O", 0.3396, 0.3001, 0.8938], ["Al", 0.5093, 0.6438, 0.7972], ["O", 0.5557, 0.0418, 0.2756], ["Al", 0.976, 0.3232, 0.7889], ["Al", 0.2601, 0.766, 0.6931], ["Al", 0.2871, 0.1805, 0.4985], ["Al", 0.7227, 0.6935, 0.9689], ["Y", 0.5159, 0.8194, 0.5798], ["Y", 0.8308, 0.346, 0.4248], ["Al", 0.6798, 0.1179, 0.2162], ["Al", 0.1098, 0.3529, 0.3516], ["O", 0.3507, 0.0758, 0.8603], ["Al", 0.8473, 0.0755, 0.7786], ["Y", 0.957, 0.8082, 0.814], ["O", 0.5975, 0.9451, 0.04], ["Al", 0.7723, 0.9301, 0.561], ["O", 0.3012, 0.7883, 0.9855], ["O", 0.7472, 0.4181, 0.1036], ["Al", 0.5591, 0.9115, 0.1861], ["O", 0.8876, 0.4118, 0.705], ["O", 0.7921, 0.6701, 0.1207], ["O", 0.4368, 0.1739, 0.4553], ["O", 0.2093, 0.0656, 0.4301], ["Al", 0.732, 0.6562, 0.583], ["Al", 0.6305, 0.3415, 0.0386], ["N", 0.6353, 0.0138, 0.5288], ["O", 0.6886, 0.3051, 0.9085], ["O", 0.3508, 0.5391, 0.2692], ["O", 0.4094, 0.7614, 0.7509], ["Al", 0.1965, 0.6736, 0.9429], ["Al", 0.2958, 0.1689, 0.9691], ["N", 0.5937, 0.5708, 0.2362], ["O", 0.045, 0.7157, 0.9678], ["O", 0.2183, 0.5107, 0.5905], ["N", 0.0067, 0.2223, 0.3548], ["O", 0.5808, 0.7238, 0.9123], ["O", 0.6471, 0.8188, 0.2702], ["O", 0.9714, 0.1701, 0.8023], ["Al", 0.2109, 0.36, 0.6202], ["Y", 0.1611, 0.1237, 0.197], ["O", 0.8316, 0.0618, 0.9339], ["O", 0.9801, 0.14, 0.1088], ["O", 0.0366, 0.7579, 0.6353], ["O", 0.4748, 0.3287, 0.2867], ["O", 0.2137, 0.9378, 0.1792], ["N", 0.4766, 0.3929, 0.0699], ["Y", 0.4634, 0.891, 0.8938], ["Al", 0.9508, 0.6787, 0.0828], ["Al", 0.9766, 0.5559, 0.3598], ["Y", 0.1408, 0.0675, 0.728], ["N", 0.2384, 0.5308, 0.0276], ["Y", 0.0359, 0.5518, 0.6461], ["O", 0.4665, 0.4371, 0.5153], ["Al", 0.4578, 0.2524, 0.1526], ["O", 0.4064, 0.9379, 0.4625], ["O", 0.5947, 0.6397, 0.6643], ["O", 0.5259, 0.2062, 0.7222], ["O", 0.1745, 0.3147, 0.2089], ["O", 0.9815, 0.786, 0.192], ["O", 0.348, 0.1553, 0.1123], ["O", 0.6485, 0.3148, 0.4857], ["Y", 0.3425, 0.5782, 0.4619], ["O", 0.1316, 0.848, 0.414], ["Al", 0.3003, 0.8171, 0.1355], ["Al", 0.2592, 0.9001, 0.4956], ["Al", 0.3812, 0.2059, 0.77], ["Al", 0.7413, 0.5407, 0.2006], ["O", 0.7819, 0.1935, 0.2962], ["O", 0.7115, 0.7924, 0.5258], ["Al", 0.917, 0.1305, 0.2481], ["Al", 0.8554, 0.4592, 0.998], ["O", 0.7359, 0.1596, 0.7158], ["Al", 0.2229, 0.5696, 0.1919], ["O", 0.1792, 0.6797, 0.7896], ["Al", 0.0049, 0.8078, 0.4977], ["O", 0.0003, 0.4494, 0.4716], ["O", 0.2194, 0.3176, 0.4599], ["O", 0.0283, 0.0818, 0.5855], ["Al", 0.7828, 0.5113, 0.759], ["Al", 0.4775, 0.4723, 0.2122], ["O", 0.435, 0.5233, 0.8421], ["Al", 0.1072, 0.8518, 0.2565], ["O", 0.0402, 0.9719, 0.8726], ["N", 0.788, 0.5654, 0.9047], ["Y", 0.8316, 0.8373, 0.2983], ["O", 0.6579, 0.4234, 0.7086], ["O", 0.1442, 0.1744, 0.9779], ["Y", 0.1037, 0.3827, 0.0467], ["O", 0.4425, 0.8106, 0.1948], ["Al", 0.5052, 0.31, 0.4342], ["O", 0.4914, 0.6963, 0.4318], ["O", 0.895, 0.916, 0.467], ["O", 0.5555, 0.9549, 0.7468], ["Al", 0.5156, 0.0398, 0.4289], ["O", 0.6037, 0.2061, 0.1183], ["Al", 0.9942, 0.1014, 0.9568], ["Al", 0.0483, 0.0845, 0.4372], ["O", 0.9436, 0.6953, 0.4102], ["O", 0.9712, 0.5231, 0.0862], ["O", 0.731, 0.5273, 0.5029], ["Al", 0.3742, 0.4481, 0.956], ["O", 0.2987, 0.7465, 0.5443], ["O", 0.2336, 0.9186, 0.6539], ["O", 0.8063, 0.8258, 0.9561], ["O", 0.2041, 0.7218, 0.2102], ["Al", 0.755, 0.9586, 0.0172]]}, "structure_after_r2scan": {"lattice_angstrom": [[11.429, 0.092, -0.114], [0.092, 11.31, -0.141], [-0.114, -0.141, 11.488]], "sites_fractional": [["O", 0.1075, 0.3768, 0.7328], ["O", 0.0075, 0.0043, 0.2962], ["O", 0.1182, 0.5202, 0.2999], ["O", 0.9531, 0.3542, 0.9313], ["Al", 0.5419, 0.7079, 0.2935], ["O", 0.8441, 0.6395, 0.6939], ["Al", 0.6117, 0.46, 0.5705], ["O", 0.7787, 0.0023, 0.1685], ["Al", 0.6005, 0.0749, 0.6745], ["N", 0.2742, 0.2132, 0.6536], ["O", 0.8518, 0.4932, 0.3007], ["O", 0.8359, 0.9406, 0.7038], ["Al", 0.6498, 0.2828, 0.7707], ["O", 0.3313, 0.2995, 0.8982], ["Al", 0.506, 0.6362, 0.7937], ["O", 0.5579, 0.0433, 0.2763], ["Al", 0.9772, 0.3218, 0.7842], ["Al", 0.2548, 0.7643, 0.689], ["Al", 0.29, 0.1822, 0.4979], ["Al", 0.7229, 0.6914, 0.9676], ["Y", 0.51, 0.8171, 0.5808], ["Y", 0.8311, 0.3523, 0.4313], ["Al", 0.6813, 0.1189, 0.22], ["Al", 0.1147, 0.3578, 0.35], ["O", 0.3477, 0.0741, 0.8587], ["Al", 0.8432, 0.0749, 0.7806], ["Y", 0.9594, 0.8064, 0.812], ["O", 0.5974, 0.94, 0.0395], ["Al", 0.7678, 0.9299, 0.5618], ["O", 0.3003, 0.7908, 0.9865], ["O", 0.7518, 0.4156, 0.1043], ["Al", 0.562, 0.91, 0.1854], ["O", 0.889, 0.4097, 0.6982], ["O", 0.7933, 0.6708, 0.1215], ["O", 0.4373, 0.1756, 0.4536], ["O", 0.2113, 0.0667, 0.4289], ["Al", 0.7319, 0.6559, 0.5899], ["Al", 0.6326, 0.3392, 0.0411], ["N", 0.6314, 0.0152, 0.5308], ["O", 0.6865, 0.3002, 0.9111], ["O", 0.3524, 0.5364, 0.2674], ["O", 0.4057, 0.7555, 0.7488], ["Al", 0.1959, 0.6757, 0.9425], ["Al", 0.2944, 0.1659, 0.9703], ["N", 0.5967, 0.571, 0.2358], ["O", 0.0436, 0.7123, 0.9665], ["O", 0.2205, 0.5148, 0.5968], ["N", 0.0156, 0.2269, 0.3489], ["O", 0.5811, 0.7189, 0.9063], ["O", 0.6484, 0.8199, 0.2757], ["O", 0.9682, 0.168, 0.8011], ["Al", 0.2131, 0.3627, 0.6216], ["Y", 0.1615, 0.1279, 0.1969], ["O", 0.832, 0.0591, 0.9338], ["O", 0.9799, 0.1388, 0.1078], ["O", 0.0359, 0.7583, 0.6302], ["O", 0.4806, 0.3279, 0.2865], ["O", 0.2126, 0.9401, 0.182], ["N", 0.4784, 0.3912, 0.0702], ["Y", 0.4607, 0.888, 0.8915], ["Al", 0.9511, 0.6775, 0.0798], ["Al", 0.9783, 0.5581, 0.359], ["Y", 0.1375, 0.069, 0.725], ["N", 0.2399, 0.5333, 0.0266], ["Y", 0.0365, 0.5535, 0.6459], ["O", 0.4657, 0.4383, 0.5167], ["Al", 0.4609, 0.2506, 0.1518], ["O", 0.4046, 0.9373, 0.4611], ["O", 0.5898, 0.627, 0.66], ["O", 0.5201, 0.2065, 0.7268], ["O", 0.1771, 0.3218, 0.2056], ["O", 0.9845, 0.7876, 0.1871], ["O", 0.3497, 0.1538, 0.1121], ["O", 0.6503, 0.3172, 0.4887], ["Y", 0.338, 0.5754, 0.4592], ["O", 0.128, 0.851, 0.414], ["Al", 0.3009, 0.8185, 0.1369], ["Al", 0.2576, 0.9018, 0.4941], ["Al", 0.3764, 0.2054, 0.773], ["Al", 0.744, 0.542, 0.2007], ["O", 0.7852, 0.1953, 0.2997], ["O", 0.7033, 0.7917, 0.5397], ["Al", 0.9196, 0.1353, 0.2467], ["Al", 0.8577, 0.4549, 0.0008], ["O", 0.7297, 0.1569, 0.7188], ["Al", 0.2233, 0.5695, 0.1919], ["O", 0.1747, 0.6855, 0.7896], ["Al", 0.0017, 0.8121, 0.4951], ["O", 0.0036, 0.4551, 0.4723], ["O", 0.2241, 0.3223, 0.46], ["O", 0.0277, 0.0843, 0.5787], ["Al", 0.7861, 0.5085, 0.7609], ["Al", 0.4809, 0.472, 0.2132], ["O", 0.4328, 0.5175, 0.8416], ["Al", 0.1073, 0.8547, 0.2563], ["O", 0.0438, 0.9708, 0.8705], ["N", 0.7903, 0.5604, 0.9076], ["Y", 0.835, 0.841, 0.2907], ["O", 0.6602, 0.4214, 0.712], ["O", 0.1434, 0.1728, 0.9801], ["Y", 0.1109, 0.3812, 0.0385], ["O", 0.4443, 0.8123, 0.1955], ["Al", 0.508, 0.3105, 0.4346], ["O", 0.4879, 0.6934, 0.4305], ["O", 0.8849, 0.9148, 0.4653], ["O", 0.5498, 0.9533, 0.7465], ["Al", 0.5138, 0.0379, 0.4278], ["O", 0.6071, 0.2039, 0.1182], ["Al", 0.9947, 0.0995, 0.9565], ["Al", 0.0525, 0.0904, 0.4331], ["O", 0.9415, 0.6999, 0.4036], ["O", 0.9754, 0.5211, 0.0888], ["O", 0.7346, 0.5252, 0.5095], ["Al", 0.3744, 0.4488, 0.9576], ["O", 0.2962, 0.7463, 0.5415], ["O", 0.2327, 0.9198, 0.6517], ["O", 0.8064, 0.8228, 0.9552], ["O", 0.2072, 0.724, 0.2103], ["Al", 0.7542, 0.9584, 0.0158]]}, "run_times": ["r²SCAN and HSE06 on the channel's crystal in our DFT code (8 atoms): 8 s on 16 vCPUs (Intel Xeon).", "melt and quench of the insulator on the channel with PET-MAD, 10 runs (289 atoms): 666 to 1,833 s each on 16 vCPUs (AMD EPYC, Intel Xeon).", "r²SCAN relaxation of the stack in our DFT code, 10 runs (385 atoms): 175 to 347 s each on 16 vCPUs (Intel Xeon).", "melt, quench and vibrations of the glass with PET-MAD, on its energy's gradient, 6 runs (119 atoms): 2,764 to 5,544 s each on 4 vCPUs (AMD EPYC, Intel Xeon).", "r²SCAN relaxation of the glass in our DFT code, 6 runs (119 atoms): 81 to 229 s each on 16 vCPUs (AMD EPYC, Intel Xeon).", "levels of the glass in our DFT code, once with HSE06 and twice with dielectric-dependent PBE0, 6 runs (119 atoms): 150 to 513 s each on 16 vCPUs (AMD EPYC, Intel Xeon)."]}